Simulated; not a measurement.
{"formula": "HfO2", "space_group": "P4_2/nmc", "property": "a dopant's or impurity's charge states, levels and formation energy", "of": {"defect": "interstitial W"}, "series": ["Guests between the atoms in HfO2 (P4_2/nmc)", "W between the atoms in different crystals"], "results": {"r²SCAN": {"method": {"name": "r²SCAN supercell at one k-point, searched from several starting structures in PBEsol, corrected for its size, and set against HSE06's band edges, with the energies of the states that are stable or nearly so from a larger supercell of 144 atoms", "program": "VASP 6.6.1 for the supercells and the alignment of the band edges, and our DFT code for the host's permittivities, gap in HSE06 and competing phases, with our own scripts for the search, the relaxations and the size correction", "known_error": "As it's run here, against 10 measured levels of interstitials (all in Si or Ge), this method was 0.08 eV off on average, or 7% of the gap (18% at worst), where guessing mid-gap is 27% off. Any that it didn't find in the gap (2) count as at its edge. That passed our mark. As it's run here, against 33 measured levels of 4d and 5d metals on a site (21 in Si or Ge), this method was 0.18 eV off on average, or 14% of the gap (35% at worst), and mostly too high, where guessing mid-gap is 26% off. Any that it didn't find in the gap (5) count as at its edge. That passed our mark. The tests of the method as it's run here weren't blind: the calculation, and our rules for which values count, were refined after results on those cases had been seen, though nothing was fitted to them. Formation energies were checked only for 8 interstitial 3d metals in Si, and were 0.43 eV (16%) from measured ones on average, and mostly too low.", "formation_energies": "They are VASP's, all lowered by 0.04 eV, which is our DFT code's difference from it on single points at a charge of +2, each with its own elements. That is because VASP's PAW files here are lighter. At a charge of +6 the shifted energy still lies about 0.37 eV above our DFT code's."}, "values": {"host_band_gap_in_HSE06_eV": 6.37, "stable_charges": null, "transition_levels": [{"charges": "+6/+5", "above_valence_band_eV": null, "below_conduction_band_eV": null}, {"charges": "+5/+4", "above_valence_band_eV": null, "below_conduction_band_eV": null}, {"charges": "+4/+2", "above_valence_band_eV": 3.17, "below_conduction_band_eV": 3.2}], "formation_energy_with_fermi_level_at_valence_band_top_eV": {"+6": null, "+5": null, "+4": -8.2, "+3": -4.99, "+2": -1.86}, "formation_energy_with_fermi_level_in_mid_gap_eV": null, "growth_for_these_energies": {"favours_the_defect": "most", "chemical_potentials_from_elements_at_0_K_eV": {"W": 0.0}, "in_equilibrium_with": ["elemental W"]}, "unpaired_electrons": {"+6": 0, "+5": 1, "+4": 0, "+2": 0}, "capture_of_a_carrier": {"charge_before": 3, "captures": "hole", "zero_phonon_line_eV": 3.21, "relaxation_energy_eV": 1.5, "mean_phonon_energy_meV": 50, "huang_rhys_factor": 29.8, "classical_barrier_to_nonradiative_capture_eV": 0.49, "emission_peak_if_radiative_eV": 1.71, "emission_width_at_300_K_eV": 0.75}}, "bader_charges": {"method": "Bader's partition of r²SCAN's density in our DFT code, on VASP's structures and spins, in units of e. They are usually much smaller than formal charges.", "by_the_cell's_charge": {"+6": {"guest": 2.97, "nearest_neighbours": [{"element": "O", "count": 6, "mean_charge": -1.22, "in_the_perfect_crystal": -1.37}]}, "+4": {"guest": 2.32, "nearest_neighbours": [{"element": "O", "count": 8, "mean_charge": -1.3, "in_the_perfect_crystal": -1.37}]}, "+2": {"guest": 1.61, "nearest_neighbours": [{"element": "O", "count": 8, "mean_charge": -1.35, "in_the_perfect_crystal": -1.37}]}}}, "second_code": {"method": "Our DFT code repeated the stable states in r²SCAN as single points on VASP's structures and spins, with its own PAW files and its own energies of the elements. It then searched each for a lower electronic state, with the spin free and the atoms held. The structures, the band edges, any change in a larger supercell and any hydrogen-like estimate are taken from the first calculation, so those aren't checked.", "levels_above_valence_band": {"(+4/+2)": {"VASP_eV": 3.17, "dft_eV": 3.17, "difference_as_percent_of_the_gap": 0.1}}, "search_by_charge": {"+6": "It found no state more than 0.05 eV lower.", "+4": "It found no state more than 0.05 eV lower.", "+2": "It found no state more than 0.05 eV lower."}}, "g0w0": {"method": "Our DFT code ran G₀W₀ from r²SCAN, without spin–orbit coupling, on the host's own cell, with a k-mesh of 4×4×3, and on the defect's closed shells, with the supercell's 60 sites and one k-point. A closed shell's quasiparticle gives the level with the atoms held, and our own code corrects that for the cell's size, taking its charge as a point. VASP's energy of the relaxation that follows is added where an electron leaves, and subtracted where one arrives. A level that takes several electrons at once is the mean of its steps. These levels weren't converged in the cell's size or checked against measurements, and a d or f level can depend strongly on the functional from which G₀W₀ starts.", "host's_gap_eV": 6.73, "levels": {"(+4/+2)": {"r²SCAN's_level_as_percent_of_HSE06's_gap": 50, "G₀W₀'s_level_above_its_valence_band_eV": 3.35, "as_percent_of_its_gap": 50, "steps": [{"from_charge": 4, "to_charge": 3, "G₀W₀'s_level_with_the_atoms_held_eV": 4.57, "r²SCAN's_relaxation_energy_eV": 1.19, "change_in_a_larger_supercell_eV": 0.01}, {"from_charge": 2, "to_charge": 3, "G₀W₀'s_level_with_the_atoms_held_eV": 2.21, "r²SCAN's_relaxation_energy_eV": 1.03, "change_in_a_larger_supercell_eV": 0.06}]}}}}, "HSE06": {"method": {"name": "HSE06 supercell at one k-point, with the atoms relaxed from where r²SCAN left them after a search in PBEsol, and corrected for its size, with r²SCAN's changes of energy in a larger supercell of 144 atoms", "program": "Our DFT code, after the semilocal runs in VASP 6.6.1, with our own scripts for the search, the relaxations and the size correction", "known_error": "As it's run here, against 9 measured levels of interstitials (all in Si or Ge), this method was 0.13 eV off on average, or 12% of the gap (28% at worst), where guessing mid-gap is 26% off. Any that it didn't find in the gap (2) count as at its edge. That missed our pass mark, since it lacked over a fifth of the levels. It gave no value for 1 more. As it's run here, against 33 measured levels of 4d and 5d metals on a site (21 in Si or Ge), this method was 0.12 eV off on average, or 10% of the gap (32% at worst), and mostly too high, where guessing mid-gap is 26% off. Any that it didn't find in the gap (6) count as at its edge. That passed our mark. The tests of the method as it's run here weren't blind: the calculation, and our rules for which values count, were refined after results on those cases had been seen, though nothing was fitted to them."}, "values": {"host_band_gap_eV": 6.33, "stable_charges": null, "transition_levels": [{"charges": "+6/+4", "above_valence_band_eV": null, "below_conduction_band_eV": null}, {"charges": "+4/+2", "above_valence_band_eV": 3.19, "below_conduction_band_eV": 3.15}, {"charges": "+2/+1", "above_valence_band_eV": null, "below_conduction_band_eV": null}, {"charges": "+1/0", "above_valence_band_eV": null, "below_conduction_band_eV": null}]}}, "DD-RSH-CAM": {"method": {"name": "DD-RSH-CAM supercell at one k-point, with the atoms relaxed from where r²SCAN left them after a search in PBEsol, and corrected for its size, with r²SCAN's changes of energy in a larger supercell of 144 atoms", "program": "Our DFT code, after the semilocal runs in VASP 6.6.1, with our own scripts for the search, the relaxations and the size correction", "known_error": "As it's run here, against 9 measured levels of interstitials (all in Si or Ge), this method was 0.23 eV off on average, or 20% of the gap (54% at worst), and mostly too high, where guessing mid-gap is 26% off. Any that it didn't find in the gap (2) count as at its edge. That missed our pass mark, since it lacked over a fifth of the levels. It gave no value for 1 more. As it's run here, against 31 measured levels of 4d and 5d metals on a site (21 in Si or Ge), this method was 0.17 eV off on average, or 13% of the gap (32% at worst), and mostly too high, where guessing mid-gap is 25% off. Any that it didn't find in the gap (6) count as at its edge. That passed our mark. It gave no value for 2 more. The tests of the method as it's run here weren't blind: the calculation, and our rules for which values count, were refined after results on those cases had been seen, though nothing was fitted to them."}, "values": {"host_band_gap_eV": 7.35, "stable_charges": null, "transition_levels": [{"charges": "+6/+4", "above_valence_band_eV": null, "below_conduction_band_eV": null}, {"charges": "+4/+2", "above_valence_band_eV": 3.82, "below_conduction_band_eV": 3.53}, {"charges": "+2/+1", "above_valence_band_eV": null, "below_conduction_band_eV": null}, {"charges": "+1/0", "above_valence_band_eV": null, "below_conduction_band_eV": null}]}}}, "agreement": "This defect has no settled list of stable charges in r²SCAN, HSE06 or DD-RSH-CAM, so the functionals aren't compared on those, or on whether it has donor or acceptor levels. The one level that can be compared is (+4/+2): r²SCAN, HSE06 and DD-RSH-CAM put it 50%, 50% and 52% of the way up their gaps, and differ by 2% of the gap. Levels that aren't settled in r²SCAN, HSE06 and DD-RSH-CAM are left out of this comparison, and may differ more. These results aren't independent: the hybrids start from r²SCAN's structures and spins, or from each other's, and try no other charge, and r²SCAN takes HSE06's band edges.", "explaining_quantities": {"about": "These are for the first supercell, and the charges that came out stable, except those whose energy is only an estimate. Each functional relaxes from the last one's structure, and stops once it's predicted to gain under 8 meV more (16 in r²SCAN, after its first step), so distances may be a few hundredths of an Å off its own minimum, or still the last one's. One k-point can split bonds that should be equal, by as much as 6% for a soft centre in a narrow gap, and so a splitting of that size doesn't show a real distortion. A guest's move off its site may be false too. Orbitals are Kohn–Sham ones at the supercell's one k-point, which misses the band edges, and count from that functional's own valence-band top with no correction for the cell's charge, so they aren't transition levels. The nearest atoms needn't all be bonded.", "host_band_edges_on_r²SCAN's_structure_with_the_mean_potentials_aligned": {"r²SCAN": {"valence_band_top_eV": 0.0, "conduction_band_bottom_eV": 5.25}, "HSE06": {"valence_band_top_eV": -0.68, "conduction_band_bottom_eV": 5.68}}, "host_static_permittivity_in_r²SCAN_principal_values": [16.7, 175.3, 175.3], "r²SCAN": {"moments_and_shares": "within VASP's atomic spheres", "by_charge": {"+6": {"is_settled": false, "nearest_atoms_Å": {"O": [1.87, 1.88, 1.9, 1.9, 2.18, 2.18]}, "largest_move_of_a_host_atom_Å": 0.43, "the_cell's_moment_μB": 0, "highest_filled_orbital": {"eV": -0.21, "percent_on_the_guest": 0}, "lowest_empty_orbital": {"eV": 2.5, "percent_on_the_guest": 59}}, "+4": {"is_settled": false, "nearest_atoms_Å": {"O": [2.09, 2.09, 2.12, 2.12, 2.12, 2.13, 2.13, 2.13]}, "largest_move_of_a_host_atom_Å": 0.47, "the_cell's_moment_μB": 0, "highest_filled_orbital": {"eV": 1.68, "percent_on_the_guest": 56}, "lowest_empty_orbital": {"eV": 3.31, "percent_on_the_guest": 59}}, "+2": {"is_settled": false, "nearest_atoms_Å": {"O": [2.12, 2.12, 2.12, 2.12, 2.26, 2.26, 2.26, 2.26]}, "largest_move_of_a_host_atom_Å": 0.19, "the_cell's_moment_μB": 0, "highest_filled_orbital": {"eV": 2.0, "percent_on_the_guest": 55}, "lowest_empty_orbital": {"eV": 5.28, "percent_on_the_guest": 5}}}}, "HSE06": {"moments_and_shares": "Hirshfeld's and Voronoi's, in our DFT code", "by_charge": {"+6": {"is_settled": false, "nearest_atoms_Å": {"O": [1.86, 1.87, 1.89, 1.89, 2.16, 2.17, 2.32]}, "largest_move_of_a_host_atom_Å": 0.43, "the_cell's_moment_μB": 0, "highest_filled_orbital": {"eV": -0.23, "percent_on_the_guest": 0}, "lowest_empty_orbital": {"eV": 3.7, "percent_on_the_guest": 44}}, "+4": {"is_settled": false, "nearest_atoms_Å": {"O": [2.07, 2.07, 2.1, 2.11, 2.11, 2.11, 2.13, 2.13]}, "largest_move_of_a_host_atom_Å": 0.47, "the_cell's_moment_μB": 0, "highest_filled_orbital": {"eV": 1.98, "percent_on_the_guest": 43}, "lowest_empty_orbital": {"eV": 4.58, "percent_on_the_guest": 45}}, "+2": {"is_settled": false, "nearest_atoms_Å": {"O": [2.12, 2.12, 2.12, 2.12, 2.24, 2.24, 2.24, 2.24]}, "largest_move_of_a_host_atom_Å": 0.19, "the_cell's_moment_μB": 0, "highest_filled_orbital": {"eV": 2.4, "percent_on_the_guest": 44}, "lowest_empty_orbital": {"eV": 6.38, "percent_on_the_guest": 3}}}}, "DD-RSH-CAM": {"moments_and_shares": "Hirshfeld's and Voronoi's, in our DFT code", "by_charge": {"+6": {"is_settled": false, "nearest_atoms_Å": {"O": [1.85, 1.85, 1.87, 1.87, 2.16, 2.16]}, "largest_move_of_a_host_atom_Å": 0.43, "the_cell's_moment_μB": 0, "highest_filled_orbital": {"eV": -0.25, "percent_on_the_guest": 0}, "lowest_empty_orbital": {"eV": 4.78, "percent_on_the_guest": 44}}, "+4": {"is_settled": false, "nearest_atoms_Å": {"O": [2.06, 2.07, 2.09, 2.11, 2.11, 2.11, 2.12, 2.12]}, "largest_move_of_a_host_atom_Å": 0.47, "the_cell's_moment_μB": 0, "highest_filled_orbital": {"eV": 2.17, "percent_on_the_guest": 44}, "lowest_empty_orbital": {"eV": 5.64, "percent_on_the_guest": 45}}, "+2": {"is_settled": false, "nearest_atoms_Å": {"O": [2.11, 2.11, 2.11, 2.11, 2.24, 2.24, 2.24, 2.24]}, "largest_move_of_a_host_atom_Å": 0.19, "the_cell's_moment_μB": 0, "highest_filled_orbital": {"eV": 2.62, "percent_on_the_guest": 46}, "lowest_empty_orbital": {"eV": 7.41, "percent_on_the_guest": 2}}}}}, "structure": {"host": {"relaxed_in": "r²SCAN", "relaxed_by": "our DFT code", "origin_choice": 2, "cell": {"a": 3.576, "c": 5.202}, "sites": [["Hf", "2a", 0.75, 0.25, 0.75], ["O", "4d", 0.25, 0.25, 0.0538]], "starting_structure": "a calculated one from the Materials Project"}, "defect_in_r²SCAN": {"supercell_vectors_Å": [[3.576, 7.153, -5.202], [3.576, 7.153, 5.202], [7.153, -3.576, -5.202]], "the_16_nearest_atoms_from_the_guest_by_charge_Å": {"+6, not settled": [["O", -1.74, 0.09, -0.67], ["O", 0.13, -1.74, 0.7], ["O", 0.08, 1.72, 0.79], ["O", 1.71, 0.09, -0.81], ["O", -1.4, -0.14, 1.66], ["O", -0.09, -1.43, -1.64], ["O", 1.7, -0.03, 1.61], ["O", -0.1, 1.68, -1.63], ["Hf", -1.94, -2.0, 0.07], ["Hf", -1.89, 2.16, -0.07], ["Hf", 2.22, -1.84, 0.07], ["Hf", 2.07, 2.1, 0.04], ["Hf", 0.14, 0.13, -3.01], ["Hf", 0.14, 0.09, 3.03], ["O", -3.36, -1.67, -1.44], ["O", -1.75, 0.02, -3.62]], "+4, not settled": [["O", -1.41, 0.02, 1.54], ["O", 1.41, 0.01, 1.55], ["O", 0.05, -1.44, -1.55], ["O", -1.95, -0.05, -0.82], ["O", 1.96, 0.03, -0.8], ["O", 0.0, 1.98, 0.8], ["O", -0.01, -1.97, 0.83], ["O", -0.04, 1.44, -1.57], ["Hf", -1.97, 1.88, 0.05], ["Hf", 1.95, -1.91, 0.04], ["Hf", 1.95, 1.95, 0.05], ["Hf", -1.96, -1.97, 0.04], ["Hf", -0.01, -0.01, -3.05], ["Hf", 0.0, -0.02, 3.05], ["O", 3.59, -1.59, 1.14], ["O", 1.65, 3.58, -1.07]], "+2, not settled": [["O", -1.86, 0.0, -1.03], ["O", 1.86, 0.0, -1.03], ["O", 0.0, -1.86, 1.03], ["O", 0.0, 1.86, 1.03], ["O", 0.0, 1.7, -1.48], ["O", -1.7, 0.0, 1.48], ["O", 1.7, 0.01, 1.49], ["O", 0.01, -1.7, -1.49], ["Hf", 1.92, -1.92, 0.0], ["Hf", 1.91, 1.93, 0.0], ["Hf", -1.92, -1.92, 0.0], ["Hf", -1.93, 1.92, 0.0], ["Hf", 0.0, 0.01, 2.79], ["Hf", 0.0, 0.0, -2.79], ["O", 0.03, -1.84, 3.67], ["O", 1.84, 0.03, -3.68]]}}}, "notes": {"on all the methods": ["Charges from +6 to +2 were calculated, in a supercell of 60 atoms whose images lie 9.5 Å apart. There, at one mean-value k-point, away from Γ, VASP relaxed 59 defect structures with PBEsol, and then, with r²SCAN, the best at each charge that the defect held. A relaxation stops, often at its first step in the second functional, once it is predicted to gain under 4 meV more in the first or 8 meV in the second (16 after its first step), and that gain is counted. One that runs out of steps may have up to 50 meV left. The size correction (after Kumagai and Oba) uses a static permittivity of 17 to 175 by axis. Of the structures in PBEsol, 44 began from random places, at charges of +6, +5, +4, +3 and +2, and seven of these came to no usable end. Where PBEsol left other forms near the best there, the lowest few were relaxed in r²SCAN too. That stage found no clearly lower state that is counted.", "Only its likeliest places and some random ones were calculated, so a lower one may have been missed.", "A guest that takes a host atom's site, and leaves that atom between the others, can count as this defect too, but the search often misses such forms. The values aren't compared with those of the two as separate defects, which may cost less.", "Only the nearest neighbours are listed, so longer bonds may be left out.", "Every value leaves out spin–orbit coupling, which in r²SCAN hardly changes the host's gap. It is strong in the 5d shell of W, so any level or spin that involves that shell is less sure.", "The host was relaxed with its symmetry kept. On a coarser k-mesh that both codes took, VASP's gap with the supercell's PAW files differs from our DFT code's in HSE06 by −0.059 eV (−0.9%), and in DD-RSH-CAM by −0.156 eV (−2.1%). The conduction-band bottom is set by our DFT code's gap, so depths below it from VASP's cells would change by as much against VASP's own.", "DD-RSH-CAM's share of exact exchange comes from the electronic permittivity in r²SCAN, and wasn't made self-consistent. Fitted to the screening in the random-phase approximation on r²SCAN's bands, its inverse range is 1.53 Å⁻¹.", "The search can still miss a lower structure. In 91 settled defects of a random sample, twelve further random starting structures at each charge that they held lowered the least energy at some Fermi level by over 0.1 eV in 11, in r²SCAN's first supercell. The median of those falls was 0.4 eV (17% of the gap), and the largest 1.9 eV. Counting unstable charges too, 27 of 424 states fell by over 0.1 eV. This record's values include no such further random structures.", "To scale any error here, 0.1 eV is 1.6% of this crystal's gap in HSE06. The tests and other runs of ours that the methods' notes cite mostly used earlier builds of the programs."], "on r²SCAN": ["Aligned by the mean electrostatic potential, HSE06's valence-band top lies 0.68 eV below r²SCAN's, and its conduction-band bottom 0.43 eV above r²SCAN's, whose gap is 5.25 eV with the supercell's settings. Unless it is said below, a deep level stays put while those edges move, so its depth changes by that edge's shift.", "With r²SCAN, VASP also relaxed the states that are stable or nearly so in a larger supercell, of 144 atoms whose images lie 12.6 Å apart, and corrected them likewise. That changed their energies by −1.71 eV at +6, −0.54 eV at +5, −0.09 eV at +4, −0.08 eV at +3 and −0.02 eV at +2. The results include those changes, while the structures and the relaxation that follows a capture are the first cell's. Any other charge takes the change of the nearest one that was repeated. Counting from the valence-band top, the first cell alone gave (+6/+5) at 1.90 eV; (+5/+4) at 2.40 eV; (+4/+2) at 3.13 eV; (+2/+1) not settled; (+1/0) not settled. Not all of that is settled. A still larger cell might move (+6/+4) by up to as much again, either way.", "The level (+4/+2) takes more than one electron at once, but there the charge +3 lies 0.04 eV higher, so near that a negative U isn't shown. It isn't known whether the defect can turn negative.", "At a charge of +4, it has 8 O at 2.09 to 2.13 Å. At a charge of +2, it has 8 O at 2.12 to 2.26 Å. At a charge of +6, it has 6 O at 1.87 to 2.18 Å.", "At a charge of +3 the defect can capture a hole from the valence-band top, which frees 3.21 eV. The atoms then move, by 4.8 amu^½ Å in mass-weighted distance, and give 1.50 eV to phonons, so the emission peaks at 1.71 eV. Of that relaxation, 0.68 eV is the correction for the cell's size, mostly for the ions' polarisation beyond it. The motion and its forces are only those within the cell. By the forces that set off that motion, the phonons' mean energy is 50 meV, and so the Huang–Rhys factor is 30. That makes the band 0.65 eV wide at half its height in the cold, and 0.75 eV at 300 K. The two states' parabolas cross 0.49 eV up, which is the classical barrier to capture without light. Any error in HSE06's gap passes into these energies. This capture is at the level (+4/+3), 3.21 eV above the valence-band top and 3.15 eV below the conduction-band bottom. That isn't among the levels above, since the state at a charge of +3 misses being stable by 0.04 eV where it comes nearest. In that state, with one unpaired electron and 69% of the atoms' spin on one W, it has 8 O at 2.10 to 2.24 Å. Stiff modes rule the phonons' mean energy, so the Huang–Rhys factor is a lower bound. This isn't the light of a transition within W's own d or f shells, which wasn't calculated. The hole is taken from its band's edge, though by this method it first traps itself in this crystal, by 0.58 eV, which would lower the zero-phonon line by as much. In our tests of an earlier version of this method in GaN, emission peaks were 0.15 to 0.9 eV too low, or 4 to 26% of its gap.", "Where W has a partly filled d or f shell, its levels are less sure, since r²SCAN misplaces such a shell. At a charge of +6 the search's last stage found a form 2.0 eV lower in PBEsol. It isn't counted, since it moved atoms too far out for this cell, may have distorted the crystal as a whole, or didn't settle in r²SCAN, so such a state isn't ruled out, and the energy and levels at that charge may be off by as much. At a charge of +5 the search's last stage found a form 1.1 eV lower in PBEsol. It isn't counted, since it moved atoms too far out for this cell, may have distorted the crystal as a whole, or didn't settle in r²SCAN, so such a state isn't ruled out, and the energy and levels at that charge may be off by as much. At a charge of +6 the correction for the cell's size is 3.2 eV. It takes the charge as a point, and hasn't been tested here at so high a charge, so what rests on that state is less sure than usual.", "These further numbers aren't settled. With a calculated band mass of 0.91 free-electron masses, a hydrogen-like model would bind the electron at a charge of +1 by under 0.01 eV.", "At a charge of +6 a lower form was found that couldn't be counted, so its energy and levels aren't settled. At a charge of +5 a lower form was found that couldn't be counted, so its energy and levels aren't settled. That charge may be the lowest in mid-gap, so the energy there isn't settled. Whether a charge more negative than +2 is stable isn't known, since that turns on an energy that this method can't give.", "These numbers aren't settled, and are only for information. The charges that came out stable are +6, +4, +2, +1 and 0. With the Fermi level at the valence-band top, the formation energy came out at −14.12 eV at a charge of +6, −11.04 eV at +5, 4.50 eV or less at +1 and 10.86 eV or less at 0. A bound isn't a run's energy, but that of the next charge with a weakly bound carrier added. Counted from the valence-band top, the runs put the level (+6/+4) at 2.96 eV. In mid-gap the formation energy came out at 4.51 eV.", "With the Fermi level less than 2.05 eV above the valence-band top its energy is below zero, so it would form until it had pushed the Fermi level back.", "The size correction reaches 3.2 eV in the first supercell, so the energy at a charge of +6 and +5 is less sure. Its structure at a charge of +5 isn't described here, and may differ by bonds that are broken or made. HSE06 often makes so wide a gap too narrow, by a few tenths of an eV or, in the widest, by over 2 eV, so levels may lie further from one edge or both than is given, and one just inside the true gap may be missed. The edges' error also passes into the formation energies of charged states, and of those with a shallow or localised carrier.", "The chemical potentials rest on energies at 0 K in r²SCAN, by our DFT code, of the elements, the host and any competing phases, each relaxed within its symmetry and searched for lower magnetic states in small cells. Those phases were picked from lists of known and predicted crystals by earlier calculations and learned potentials' estimates, so one may have been missed. Unmeasured cells that seem to be only the host with a little of the guest weren't counted."], "on HSE06": ["Our DFT code then relaxed the perfect cell and five of the defect's structures in HSE06, on the same lattice. The perfect cell's atoms moved by up to 0.02 Å, which gained 0.04 eV, and the defect's structures were given the same moves beforehand. The valence-band top and the gap of 6.33 eV are HSE06's by our DFT code for the crystal's own cell, whose atoms were relaxed likewise, but on a k-mesh and with its symmetry kept. That narrowed the gap by 0.03 eV.", "The study in r²SCAN has these doubts. At a charge of +6 a lower form was found that couldn't be counted, so its energy and levels aren't settled. At a charge of +5 a lower form was found that couldn't be counted, so its energy and levels aren't settled. That charge may be the lowest in mid-gap, so the energy there isn't settled. Whether a charge more negative than +2 is stable isn't known, since that turns on an energy that this method can't give. The hybrid started only from its structures, so a level beside a charge of +6, +5, +1 and 0 isn't settled here either.", "At each structure's end our DFT code searched for a lower electronic state, with the net spin free. The atoms were held in that search, so it can miss a state that is lower only once they have moved. For the states that count it found none more than 0.03 eV lower.", "With r²SCAN, VASP also relaxed the states that are stable or nearly so in a larger supercell, of 144 atoms whose images lie 12.6 Å apart, and corrected them likewise. That changed their energies by −1.71 eV at +6, −0.54 eV at +5, −0.09 eV at +4, −0.08 eV at +3 and −0.02 eV at +2. HSE06 wasn't run in that cell, and its energies at those charges are given the same changes. A still larger cell might move a level by up to as much again, either way. Any other charge takes the change of the nearest one that was repeated.", "As the Fermi level rises through the gap, the defect's charge seems to go from +6 to +4, then +2, then +1, then 0. (+6/+4) isn't settled, and came out 3.07 eV above the valence-band top and 3.26 eV below the conduction-band bottom. It takes more than one electron at once (negative U), and there the charge +5 lies 0.22 eV higher. (+4/+2) lies 3.19 eV above the valence-band top and 3.15 eV below the conduction-band bottom. It takes more than one electron at once, but there the charge +3 lies 0.05 eV higher, so near that a negative U isn't shown. (+2/+1) isn't settled: at a charge of +1, its electron might trap itself in so polar a crystal, and no distortion that would trap it was calculated. (+1/0) isn't settled: at a charge of +1, its electron might trap itself in so polar a crystal, and no distortion that would trap it was calculated. It isn't known whether the defect can turn negative.", "Counting from the valence-band top, the study from r²SCAN's energies, in HSE06's gap of 6.37 eV on r²SCAN's structure, has (+6/+4) at 2.96 eV; (+4/+2) at 3.17 eV; (+2/+1) not settled; (+1/0) not settled. Not all of that study's levels are settled.", "At a charge of +4, it has 8 O at 2.07 to 2.13 Å. At a charge of +6, it has 6 O at 1.86 to 2.17 Å. At a charge of +2, it has 8 O at 2.12 to 2.24 Å.", "The defect's own relaxation in HSE06 gained 0.05 eV at +6, 0.03 eV at +5, 0.02 eV at +4, 0.02 eV at +3 and 0.02 eV at +2.", "The following capture's numbers are only for information, and aren't settled, since one of its two states isn't counted as stable. At a charge of +3 the defect can capture an electron from the conduction-band bottom, which frees 3.19 eV. The atoms then move, by 3.0 amu^½ Å in mass-weighted distance, and give 0.99 eV to phonons, so the emission peaks at 2.21 eV. Of that relaxation, 0.44 eV is the correction for the cell's size, mostly for the ions' polarisation beyond it. The motion and its forces are only those within the cell. By the forces that set off that motion, the phonons' mean energy is 59 meV, and so the Huang–Rhys factor is 17. That makes the band 0.57 eV wide at half its height in the cold, and 0.63 eV at 300 K. The two states' parabolas cross 1.2 eV up, which is the classical barrier to capture without light. Any error in HSE06's gap passes into these energies. This capture is at the level (+3/+2), 3.14 eV above the valence-band top and 3.19 eV below the conduction-band bottom. That isn't among the levels above, since the state at a charge of +3 misses being stable by 0.05 eV where it comes nearest. In that state, with one unpaired electron and 58% of the atoms' spin on one W, it has 8 O at 2.10 to 2.22 Å.", "Where W has a partly filled d or f shell, its levels are less sure, since its starting structures and spins come from semilocal functionals, and a hybrid too can misplace such a shell. At a charge of +6 the search's last stage found a form 2.0 eV lower in PBEsol. It isn't counted, since it moved atoms too far out for this cell, may have distorted the crystal as a whole, or didn't settle in r²SCAN, so such a state isn't ruled out, and the energy and levels at that charge may be off by as much. At a charge of +5 the search's last stage found a form 1.1 eV lower in PBEsol. It isn't counted, since it moved atoms too far out for this cell, may have distorted the crystal as a whole, or didn't settle in r²SCAN, so such a state isn't ruled out, and the energy and levels at that charge may be off by as much. At a charge of +6 the correction for the cell's size is 1.6 eV. It takes the charge as a point, and hasn't been tested here at so high a charge, so what rests on that state is less sure than usual.", "HSE06 often makes so wide a gap too narrow, by a few tenths of an eV or, in the widest, by over 2 eV, so levels may lie further from one edge or both than is given, and one just inside the true gap may be missed."], "on DD-RSH-CAM": ["Our DFT code then relaxed the perfect cell and five of the defect's structures in DD-RSH-CAM, on the same lattice. The perfect cell's atoms moved by up to 0.02 Å, which gained 0.02 eV, and the defect's structures were given the same moves beforehand. The valence-band top and the gap of 7.35 eV are DD-RSH-CAM's by our DFT code for the crystal's own cell, whose atoms were relaxed likewise, but on a k-mesh and with its symmetry kept. That narrowed the gap by 0.01 eV. DD-RSH-CAM's share of exact exchange falls from 100% at short range to 21% at long range, which is the inverse of the crystal's electronic permittivity, and is half way between at 0.3 Å. Where a band edge is made of d levels whose shell isn't full, DD-RSH-CAM's gap can be far too wide: by 1 to 3 eV in the monoxides from MnO to NiO (Liu et al., 2020, J. Phys.: Condens. Matter 32, 015502). In our tests it is 0.7 eV too wide in TiO₂, whose shell is empty, and in LiCoO₂, whose cobalt has no moment, it is 6.5 eV where HSE06 gives 4.2.", "The study in r²SCAN has these doubts. At a charge of +6 a lower form was found that couldn't be counted, so its energy and levels aren't settled. At a charge of +5 a lower form was found that couldn't be counted, so its energy and levels aren't settled. That charge may be the lowest in mid-gap, so the energy there isn't settled. Whether a charge more negative than +2 is stable isn't known, since that turns on an energy that this method can't give. The hybrid started only from its structures, so a level beside a charge of +6, +5, +1 and 0 isn't settled here either.", "At each structure's end our DFT code searched for a lower electronic state, with the net spin free. The atoms were held in that search, so it can miss a state that is lower only once they have moved. For the states that count it found none more than 0.03 eV lower.", "With r²SCAN, VASP also relaxed the states that are stable or nearly so in a larger supercell, of 144 atoms whose images lie 12.6 Å apart, and corrected them likewise. That changed their energies by −1.71 eV at +6, −0.54 eV at +5, −0.09 eV at +4, −0.08 eV at +3 and −0.02 eV at +2. DD-RSH-CAM wasn't run in that cell, and its energies at those charges are given the same changes. A still larger cell might move a level by up to as much again, either way. Any other charge takes the change of the nearest one that was repeated.", "As the Fermi level rises through the gap, the defect's charge seems to go from +6 to +4, then +2, then +1, then 0. (+6/+4) isn't settled, and came out 3.64 eV above the valence-band top and 3.71 eV below the conduction-band bottom. It takes more than one electron at once (negative U), and there the charge +5 lies 0.16 eV higher. (+4/+2) lies 3.82 eV above the valence-band top and 3.53 eV below the conduction-band bottom. It takes more than one electron at once, but there the charge +3 lies 0.04 eV higher, so near that a negative U isn't shown. (+2/+1) isn't settled: at a charge of +1, its electron might trap itself in so polar a crystal, and no distortion that would trap it was calculated. (+1/0) isn't settled: at a charge of +1, its electron might trap itself in so polar a crystal, and no distortion that would trap it was calculated. It isn't known whether the defect can turn negative.", "Counting from the valence-band top, the study from r²SCAN's energies, in HSE06's gap of 6.4 eV, has (+6/+4) at 2.96 eV; (+4/+2) at 3.17 eV; (+2/+1) not settled; (+1/0) not settled. That puts (+6/+4) 3.40 eV and (+4/+2) 3.20 eV below HSE06's conduction-band bottom. Not all of that study's levels are settled.", "At a charge of +4, it has 8 O at 2.06 to 2.12 Å. At a charge of +6, it has 6 O at 1.85 to 2.16 Å. At a charge of +2, it has 8 O at 2.11 to 2.24 Å.", "The defect's own relaxation in DD-RSH-CAM gained 0.10 eV at +6, 0.05 eV at +5, 0.03 eV at +4, 0.03 eV at +3 and 0.02 eV at +2.", "The following capture's numbers are only for information, and aren't settled, since one of its two states isn't counted as stable. At a charge of +2 the defect can capture a hole from the valence-band top, which frees 3.78 eV. The atoms then move, by 3.1 amu^½ Å in mass-weighted distance, and give 0.98 eV to phonons, so the emission peaks at 2.80 eV. Of that relaxation, 0.45 eV is the correction for the cell's size, mostly for the ions' polarisation beyond it. The motion and its forces are only those within the cell. By the forces that set off that motion, the phonons' mean energy is 60 meV, and so the Huang–Rhys factor is 16. That makes the band 0.57 eV wide at half its height in the cold, and 0.63 eV at 300 K. The two states' parabolas cross 2.0 eV up, which is the classical barrier to capture without light. Any error in DD-RSH-CAM's gap passes into these energies. This capture is at the level (+3/+2), 3.78 eV above the valence-band top and 3.57 eV below the conduction-band bottom. That isn't among the levels above, since the state at a charge of +3 misses being stable by 0.04 eV where it comes nearest. In that state, with one unpaired electron and 61% of the atoms' spin on one W, it has 8 O at 2.09 to 2.22 Å.", "Where W has a partly filled d or f shell, its levels are less sure, since its starting structures and spins come from semilocal functionals, and a hybrid too can misplace such a shell. At a charge of +6 the search's last stage found a form 2.0 eV lower in PBEsol. It isn't counted, since it moved atoms too far out for this cell, may have distorted the crystal as a whole, or didn't settle in r²SCAN, so such a state isn't ruled out, and the energy and levels at that charge may be off by as much. At a charge of +5 the search's last stage found a form 1.1 eV lower in PBEsol. It isn't counted, since it moved atoms too far out for this cell, may have distorted the crystal as a whole, or didn't settle in r²SCAN, so such a state isn't ruled out, and the energy and levels at that charge may be off by as much. At a charge of +6 the correction for the cell's size is 1.6 eV. It takes the charge as a point, and hasn't been tested here at so high a charge, so what rests on that state is less sure than usual."]}, "run_times": ["HSE06 single point, with a search for lower states, in our DFT code, 2 runs (60 to 61 atoms): 141 to 285 s each on 8 vCPUs (AMD EPYC).", "HSE06 relaxation, with a search for lower states, in our DFT code, 6 runs (60 to 61 atoms): 189 to 1,138 s each on 8 vCPUs (AMD EPYC, Intel Xeon).", "HSE06 band edges of the host in our DFT code (6 atoms): 10 s on 16 vCPUs (AMD EPYC).", "HSE06 relaxation of the host's own cell in our DFT code (6 atoms): 26 s on 8 vCPUs (Intel Xeon).", "HSE06 band edges of the host in our DFT code (6 atoms): 33 s on 8 vCPUs (Intel Xeon).", "DD-RSH-CAM single point, with a search for lower states, in our DFT code, 2 runs (60 to 61 atoms): 470 to 901 s each on 8 vCPUs (AMD EPYC, Intel Xeon).", "DD-RSH-CAM relaxation, with a search for lower states, in our DFT code, 6 runs (60 to 61 atoms): 292 to 1,791 s each on 8 vCPUs (AMD EPYC, Intel Xeon).", "DD-RSH-CAM band edges of the host in our DFT code (6 atoms): 11 s on 16 vCPUs (AMD EPYC).", "DD-RSH-CAM relaxation of the host's own cell in our DFT code (6 atoms): 35 s on 8 vCPUs (AMD EPYC).", "DD-RSH-CAM band edges of the host in our DFT code (6 atoms): 24 s on 8 vCPUs (AMD EPYC).", "HSE06 single point of a reference in our DFT code (1 atoms): 19 s on 8 vCPUs (AMD EPYC).", "r²SCAN single point, with a search for lower states, in our DFT code, 4 runs (60 to 61 atoms): 50 to 108 s each on 8 vCPUs (AMD EPYC, Intel Xeon).", "r²SCAN single point of a reference in our DFT code (1 atoms): 4 s on 8 vCPUs (AMD EPYC).", "G₀W₀ of the host in our DFT code (6 atoms): 6 s on 16 vCPUs (AMD EPYC).", "G₀W₀ of a doped supercell in our DFT code, 3 runs (61 atoms): 44 to 46 s each on 16 vCPUs (AMD EPYC)."]}